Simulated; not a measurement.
{"formula": "K2PbHgF8", "space_group": "P2/m", "property": "spin–orbit splittings at the band edges", "method": {"name": "r²SCAN with spin–orbit coupling", "program": "dft", "known_error": "In our tests on 11 semiconductors with no atom heavier than tellurium, r²SCAN's split-off energies were typically 5% under the measured ones (in Carrier and Wei, arXiv:cond-mat/0403409), while its gaps are usually too narrow, and its spin splittings have had only one test against measurement (Sakano et al., arXiv:1205.3005)."}, "notes": ["The bands, and so the gap, were made self-consistent with spin–orbit coupling, with no atom moved.", "The crystal has an inversion, which with time reversal keeps every level twofold, so no band's spins are split.", "Coordinates of k are in the reciprocal axes of the conventional cell.", "The remaining notes are on the crystal's structure and ground state.", "The gap of a halide in r²SCAN is typically 25 to 35% too narrow, by our tests."], "values": {"r²SCAN_gap_without_the_coupling_eV": 3.27, "r²SCAN_gap_with_the_coupling_eV": 3.19, "valence_top_at": "zone-boundary point k = (0, 0.5, 0.5)", "conduction_bottom_at": "Γ", "valence_spin_splitting_meV": 0, "valence_spin_splitting_coefficient_α_eV_Å": 0, "conduction_spin_splitting_meV": 0, "conduction_spin_splitting_coefficient_α_eV_Å": 0}, "structure": {"cell": {"a": 4.442, "b": 7.923, "c": 5.946, "beta": 97.37}, "sites": [["K", "2i", 0, 0.2437, 0], ["Pb", "1g", 0.5, 0, 0.5], ["Hg", "1h", 0.5, 0.5, 0.5], ["F", "2m", 0.0841, 0, 0.298], ["F", "2n", 0.1224, 0.5, 0.2762], ["F", "4o", 0.4242, 0.2018, 0.7166]], "relaxed_in": "r²SCAN", "starting_structure": "a calculated one from the Alexandria database"}, "ground_state": {"method": "r²SCAN", "program": "dft", "energy_above_hull_meV_per_atom": 23, "magnetic_order": "none"}, "notes_on_the_results": {"notes": ["Without the coupling, neither edge is a threefold level that lies clear of the other bands, so no split-off energy is given."]}, "run_times": {"this_property": ["r²SCAN+SOC single point with band energies (12 atoms, 40 k-points, with a search for the band edges over many further k-points): 11 s on 16 vCPUs (Intel Xeon)."]}}